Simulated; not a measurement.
{"formula": "Pb7Bi4Se13", "space_group": "C2/m", "property": "relaxed structure and ground state", "method": {"name": "PBEsol", "program": "dft", "in_general": "The crystal is relaxed with density functional theory in a plane-wave PAW code, using PBEsol, a GGA functional, with spin. DFT starts from a learned potential's guess (PET-MAD or PET-OMat) where that lies near the starting structure, and from the starting structure too where the guess goes far. A few collinear magnetic orders are tried wherever a moment survives, and the relaxation keeps the starting symmetry unless such an order lowers it. All this is at 0 K, for perfectly ordered crystals, without zero-point energy, spin–orbit coupling, a Hubbard U or long-range dispersion forces.", "caveats": ["Spin–orbit coupling, which is left out, may narrow or close this gap. In our tests on 266 insulators with bismuth, pooled over methods from PBE and r²SCAN to hybrids and G₀W₀, it took 0.45 eV off the gap in the median, and up to 1.7.", "The real crystal has Pb and Bi partly mixed. This is an ordered model of it."]}, "structure": {"cell": {"a": 13.995, "b": 4.205, "c": 23.454, "beta": 96.69}, "sites": [["Pb", "2a", 0, 0, 0], ["Pb", "4i", 0.1472, 0, 0.5409], ["Pb", "4i", 0.2649, 0, 0.2846], ["Pb", "4i", 0.4807, 0, 0.1637], ["Bi", "4i", 0.2577, 0, 0.9141], ["Bi", "4i", 0.4402, 0, 0.6234], ["Se", "2d", 0, 0.5, 0.5], ["Se", "4i", 0.0789, 0, 0.6527], ["Se", "4i", 0.1187, 0, 0.1181], ["Se", "4i", 0.152, 0, 0.8059], ["Se", "4i", 0.2078, 0, 0.4093], ["Se", "4i", 0.3665, 0, 0.04], ["Se", "4i", 0.3804, 0, 0.7319]], "relaxed_in": "PBEsol", "starting_structure": "a calculated one from the Materials Project", "before_relaxation": {"space_group": "C2/m", "cell": {"a": 14.303, "b": 4.3, "c": 23.938, "beta": 97.31}, "sites": [["Pb", "2a", 0, 0, 0], ["Pb", "4i", 0.1465, 0, 0.542], ["Pb", "4i", 0.2673, 0, 0.2819], ["Pb", "4i", 0.4892, 0, 0.1632], ["Bi", "4i", 0.2515, 0, 0.9133], ["Bi", "4i", 0.4385, 0, 0.6227], ["Se", "2d", 0, 0.5, 0.5], ["Se", "4i", 0.0767, 0, 0.6525], ["Se", "4i", 0.1264, 0, 0.1182], ["Se", "4i", 0.1423, 0, 0.8068], ["Se", "4i", 0.2078, 0, 0.4104], ["Se", "4i", 0.3684, 0, 0.0399], ["Se", "4i", 0.3769, 0, 0.7303]]}}, "values": {"volume_Å3_per_atom": 28.56, "density_g_per_cm3": 8.03, "formation_energy_eV_per_atom": -0.458, "band_gap_eV": 0.41, "least_direct_gap_eV": 0.41, "magnetic_order": "none"}, "notes_on_the_results": {"notes": ["Relaxed Pb₇Bi₄Se₁₃: space group C2/m, 24 atoms in the primitive cell, 28.56 Å³ per atom, 8.03 g/cm³", "Neighbours: Pb1, Pb2 and Pb4 have 6 Se at 2.89 to 3.30 Å [PbSe₆ octahedron, uneven bonds, angles 84 to 100°]. Pb3 has 7 Se at 2.92 to 3.30 Å. Bi1 and Bi2 have 6 Se at 2.77 to 3.16 Å [BiSe₆ octahedron, uneven bonds, angles 84 to 94°]. Se1 has 4 Pb at 3.02 Å and 2 Bi at 3.10 Å. Se2 has 2 Bi at 2.89 Å and 3 Pb (1 at 2.89 and 2 at 3.26 Å). Se3 has 2 Bi at 2.88 Å and 3 Pb (1 at 3.06 and 2 at 3.13 Å). Se4 has 1 Bi at 2.78 Å and 4 Pb (2 at 2.95 and 2 at 3.30 Å). Se5 has 2 Bi at 2.99 Å and 4 Pb (2 at 3.06, 1 at 3.12 and 1 at 3.30 Å). Se6 has 3 Bi (2 at 3.01 and 1 at 3.16 Å) and 3 Pb (2 at 3.03 and 1 at 3.14 Å). Se7 has 1 Bi at 2.77 Å and 3 Pb (2 at 2.92 and 1 at 2.94 Å).", "DFT ends in this structure both from the starting structure and from a learned potential's guess.", "Formation energy: −0.458 eV per atom, from fcc Pb (space group Fm-3m), rhombohedral Bi (space group R-3m) and trigonal Se (space group P3_121).", "Magnetism: no moments survive from a start with parallel spins.", "Band gap (PBEsol): 0.41 eV, direct, at the zone-boundary point k = (1, 0, −0.5). Spin–orbit coupling, which is left out, may narrow or close this gap. In our tests on 266 insulators with bismuth, pooled over methods from PBE and r²SCAN to hybrids and G₀W₀, it took 0.45 eV off the gap in the median, and up to 1.7. Here k is in the reciprocal axes of the conventional cell."]}, "run_times": {"this_calculation": ["The learned potential PET-MAD, first guess at the structure, which DFT may not use (24 atoms): 15 s on 4 vCPUs (AMD EPYC).", "PBEsol single point, 2 runs (24 atoms, 20 k-points, spin-polarised): 52 to 53 s each on 4 vCPUs (AMD EPYC).", "PBEsol single point (24 atoms, 80 k-points): 21 s on 16 vCPUs (Intel Xeon).", "PBEsol relaxation, 2 runs (24 atoms): 24 s (20 k-points, 6 steps) and 38 s (40 k-points, 7 steps) on 16 vCPUs (AMD EPYC).", "PBEsol single point with band energies, 4 runs (24 atoms, 40 k-points): from 10 s (bands at 11 k-points) to 49 s (bands at 98 k-points) on 16 vCPUs, summing to 96 s.", "Together these used 56 vCPU-minutes."]}}